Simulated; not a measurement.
{"formula": "Ca2PdAuAs2", "space_group": "P-6m2", "property": "plasma frequency and Fermi velocity", "method": {"name": "r²SCAN", "program": "The DFT code and BoltzTraP2 26.3.1", "known_error": "In our tests on 28 metals, its plasma frequencies missed the measured ones by 13% in the median and were mostly too high, most of all in the magnets Fe and FeSn, at 1.7 and 2.6 times the measured."}, "notes": ["BoltzTraP2 interpolated the bands from 819 irreducible k-points. The sums over the Fermi surface are at 300 K, without spin–orbit coupling. The plasma frequency is Drude's, unscreened. All electrons are taken to have one mean free path λ, which isn't calculated. Correlations that make electrons heavier are left out."], "structure": {"cell": {"a": 4.302, "c": 8.229}, "sites": [["Ca", "2g", 0, 0, 0.2401], ["Pd", "1c", "1/3", "2/3", 0], ["Au", "1f", "2/3", "1/3", 0.5], ["As", "1d", "1/3", "2/3", 0.5], ["As", "1e", "2/3", "1/3", 0]], "relaxed_in": "r²SCAN", "starting_structure": "a calculated one from the Open Quantum Materials Database"}, "values": {"plasma_frequency_eV": 3.88, "rms_fermi_velocity_1e5_m_per_s": 7.72, "resistivity_times_mean_free_path_1e-16_ohm_m2": 26.7, "lowest_plasma_frequency_eV": 0.44, "highest_plasma_frequency_eV": 4.74, "resistivity_times_mean_free_path_along_best_axis_1e-16_ohm_m2": 18.1, "resistivity_times_mean_free_path_along_worst_axis_1e-16_ohm_m2": 559}, "ground_state": {"method": "r²SCAN", "program": "dft", "energy_above_hull_meV_per_atom": 0, "magnetic_order": "none"}, "notes_on_the_results": {"notes": ["The plasma frequency is 4.74 eV in the ab plane and 0.44 along c, with a root mean square of 3.88. On their own k-mesh, these sums have 0.21 states per eV and atom at the Fermi level.", "The resistivity times λ is 18.1 × 10⁻¹⁶ Ω m² in the ab plane and 559 along c, with a harmonic mean of 26.7."]}, "run_times": {"this_property": ["r²SCAN single point with band energies, 2 runs (6 atoms, 405 k-points): 17 s (bands at 64 k-points) and 25 s (bands at 135 k-points) on 4 vCPUs (AMD EPYC).", "r²SCAN single point with band energies, 5 runs (6 atoms, 405 k-points): from 10 s (bands at 288 k-points) to 23 s (bands at 320 k-points) on 16 vCPUs (AMD EPYC), summing to 81 s.", "BoltzTraP2, band interpolation and Boltzmann transport, 4 runs (6 atoms, 4 bands): from 5 s (288 irreducible k-points) to 9 s (819 irreducible k-points) on 4 vCPUs (AMD EPYC), summing to 26 s.", "Together these used 26 vCPU-minutes."]}}